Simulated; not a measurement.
{"formula": "Sr2AlGeP", "space_group": "P2_1/m", "property": "point defect", "of": {"defect": "Sr vacancy", "site": ["Sr", "2e", 0.176, 0.25, 0.4004]}, "method": {"name": "HSE06 supercell at one k-point, with the atoms held where r²SCAN+rVV10 left them after a search in PBEsol, and corrected for its size", "program": "VASP 6.6.1, with our DFT code for the band gap and the permittivities, and pydefect 0.10.1 for the correction"}, "notes": ["Charges from +2 to −2 were calculated, in a supercell of 50 atoms whose images lie 10.9 Å apart. There, at one mean-value k-point, away from Γ, VASP relaxed 22 defect structures with PBEsol, and then, with r²SCAN+rVV10, the best at each charge that the defect held. A relaxation stops, often at its first step in the second functional, once it is predicted to gain under 4 meV more in the first or 8 meV in the second, and that gain is counted. One that runs out of steps may have up to 50 meV left. The size correction (after Kumagai and Oba) uses a static permittivity of 17 to 22 by axis. Of two sites it is on the one that is lowest at a charge of −2, by 0.22 eV in PBEsol. Its other charges were started only there, and on another site its levels may differ.", "At a charge of 0 or above, the vacancy's holes can bond the anions around it in many ways. So further starting structures brought those anions together, or moved one towards the empty site. The most promising new structures, if any, were also relaxed in r²SCAN+rVV10, and count where it finds them clearly lower. A still lower one isn't ruled out.", "Only the nearest neighbours are listed, so longer bonds may be left out."], "caution": "The crystal's structure or ground state is in some doubt; see the notes after the results.", "structure": {"cell": {"a": 7.521, "b": 4.246, "c": 9.296, "beta": 107.16}, "sites": [["Sr", "2e", 0.176, 0.25, 0.4004], ["Sr", "2e", 0.2295, 0.25, 0.9625], ["Al", "2e", 0.5078, 0.25, 0.7311], ["Ge", "2e", 0.6812, 0.25, 0.3031], ["P", "2e", 0.8235, 0.25, 0.8238]], "relaxed_in": "r²SCAN+rVV10", "starting_structure": "a calculated one from the Alexandria database"}, "values": {"host_band_gap_eV": 0.68, "stable_charges": [0, -2], "transition_levels": [{"charges": "0/-2", "above_valence_band_eV": 0.28, "below_conduction_band_eV": 0.41}]}, "ground_state": {"method": "r²SCAN+rVV10", "program": "our DFT code", "energy_above_hull_meV_per_atom": 47, "magnetic_order": "none"}, "notes_on_the_results": {"notes": ["VASP then ran HSE06 on three of the defect's structures and on the perfect cell, with the atoms held. Those are the states that were stable in r²SCAN or might become so, and the hybrid hasn't tested any other charge. The valence-band top is the perfect cell's highest level, moved by r²SCAN's step from its k-point to the true top, and the gap of 0.7 eV is HSE06's by our DFT code.", "As the Fermi level rises through the gap, the defect's charge goes from 0 to −2. (0/−2) lies 0.28 eV above the valence-band top and 0.41 eV below the conduction-band bottom. It takes more than one electron at once (negative U), and there the charge −1 lies 0.24 eV higher by a hydrogen-like estimate. No positive state was found to be stable in the gap (though the crossing (+2/0) lies only 0.15 eV inside the valence band).", "Counting from the valence-band top, the study from r²SCAN+rVV10's energies, in the same gap, has (0/−2) at 0.20 eV.", "At a charge of −2, its 2 nearest P (at first 2.98 Å away) move about 0.05 Å outwards, its nearest Al (at first 3.34 Å away) moves about 0.15 Å inwards, and its 3 nearest Ge (at first 3.39 to 3.56 Å away) move about 0.15 Å outwards. At a charge of 0, one P atom nearby moves 1.1 Å towards the site, and then has 1 P at 2.26 Å and 1 Al at 2.34 Å, while one other P atom moves 1.0 Å towards the site.", "The remaining notes are on the crystal's structure and ground state.", "In r²SCAN+rVV10, a gap as narrow as this crystal's is often half the real one, or less."], "on_the_method": {"known_error": "This sort of defect wasn't checked systematically, but donors' levels deeper than 0.1 eV were 0.3 eV from measured ones on average, and anion vacancies' 0.5 eV."}}, "run_times": {"this_property": ["Our DFT code, r²SCAN single point, 2 runs (10 atoms): 9 s (36 k-points) and 24 s (144 k-points) on 4 vCPUs (AMD EPYC).", "Our DFT code, r²SCAN single point with band energies (10 atoms, 84 k-points, bands at 142 k-points): 16 s on 16 vCPUs (AMD EPYC).", "Our DFT code, r²SCAN single point with band energies, 3 runs (10 atoms, 84 k-points): from 18 s to 19 s (both of those: bands at 30 k-points) on 4 vCPUs (AMD EPYC), summing to 55 s.", "Our DFT code, HSE06 single point with band energies (10 atoms, 48 k-points, bands at 4 k-points): 1.9 min on 16 vCPUs (Intel Xeon).", "Our DFT code, r²SCAN single point with band energies (10 atoms, 72 k-points, bands at 4 k-points): 12 s on 4 vCPUs (Intel Xeon).", "Our DFT code, r²SCAN DFPT Γ-point phonons, permittivity and Born charges with their ground state (10 atoms, 84 k-points, 360-point k-mesh for the density and further k-points of its own for the field's response): 4.4 min on 16 vCPUs (Intel Xeon).", "pydefect, finite-size charge corrections, 22 runs: 2 to 4 s each on 4 vCPUs, summing to 53 s.", "Its runs, timed or not, include those on the perfect crystal, and the semilocal search for the defect's structures."]}}